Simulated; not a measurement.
{"formula": "Hf2ZrC3", "space_group": "P-3m1", "property": "Raman spectrum", "method": {"name": "harmonic modes at Γ, from force constants by perturbation theory in r²SCAN", "program": "The DFT code, with our own scripts for the modes and their symmetries", "known_error": "In our tests on 8 metals, half of 23 measured Raman lines were met within 2.1%, but three were 13 to 15% off."}, "notes": ["Only a few kinds of bond are examined in naming a mode's motion, so it may also stretch others.", "The lines' areas aren't calculated.", "The k-points can move a metal's low modes far: in our tests a denser mesh raised one by half in one metal, and made a large imaginary one real in another.", "The values leave out spin–orbit coupling."], "caution": "Some of these results are doubtful; see the notes after them.", "values": {"lines_allowed_by_symmetry": 4, "strongest_line_cm-1": null, "strongest_line_percent_of_area": null, "strongest_line_efficiency_1e-9_per_cm_per_sr": null, "total_efficiency_1e-9_per_cm_per_sr": null, "lines": [{"frequency_cm-1": 117, "symmetry": "Eg", "kinetic_energy_and_motion": "Hf 99%"}, {"frequency_cm-1": 208, "symmetry": "A1g", "kinetic_energy_and_motion": "Hf 99%"}, {"frequency_cm-1": 506, "symmetry": "Eg", "kinetic_energy_and_motion": "C 99%; stretches Hf–C and Zr–C"}, {"frequency_cm-1": 658, "symmetry": "A1g", "kinetic_energy_and_motion": "C 99%; stretches Hf–C and Zr–C"}], "optical_modes_by_where_symmetry_allows_them": {"Raman": "2A1g + 2Eg", "infrared": "3A2u + 3Eu"}}, "structure": {"cell": {"a": 3.298, "c": 8.08}, "sites": [["Hf", "2d", "1/3", "2/3", 0.3346], ["Zr", "1a", 0, 0, 0], ["C", "1b", 0, 0, 0.5], ["C", "2d", "1/3", "2/3", 0.8301]], "relaxed_in": "r²SCAN", "starting_structure": "a calculated one from the Open Quantum Materials Database"}, "ground_state": {"method": "r²SCAN", "program": "dft", "energy_above_hull_meV_per_atom": 3, "magnetic_order": "none"}, "notes_on_the_results": {"notes": ["In r²SCAN the crystal has no gap, so any laser would be in resonance.", "A separate calculation of its harmonic spectrum, by frozen waves, found no imaginary mode at its own wavevectors."]}, "run_times": {"this_property": ["r²SCAN DFPT Γ-point phonons with their ground state (6 atoms, 1,125 k-points): 2.4 min on 16 vCPUs (AMD EPYC)."]}}